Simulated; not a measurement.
{"formula": "LiSrAl3N4", "space_group": "P-1", "property": "dielectric response", "method": {"name": "r²SCAN perturbation theory, at 0 K", "program": "dft", "known_error": "In our tests against measurements, in r²SCAN, electronic permittivities of main-group and closed-shell compounds were typically 4% too high (65 crystals), and static ones under 20 were 4% off (85, mostly measured at room temperature)."}, "notes": ["The indices and the reflectance, at normal incidence, hold well below the gap and above the vibrations, and the polarisability is by Clausius and Mossotti's relation. A single permittivity is a mean over directions, and the single index and the reflectance follow from the mean electronic permittivity. The principal indices are listed lowest first, and the birefringence is their spread.", "Tensors have x along a and y in the plane of a and b, and a Born tensor is that of the atom at its site's listed position, with a row for each direction of the field. An element's sites are numbered in the structure's order.", "The listed frequencies are harmonic, at Γ and transverse, with each degenerate set given once. Stability away from Γ wasn't calculated.", "The remaining notes are on the crystal's structure and ground state.", "The gap in r²SCAN is typically 20 to 30% too narrow, by our tests."], "caution": "Some of these results are doubtful; see the notes after them.", "structure": {"cell": {"a": 5.838, "b": 7.473, "c": 9.917, "alpha": 83.63, "beta": 76.83, "gamma": 79.59}, "sites": [["Li", "2i", 0.0313, 0.1738, 0.3881], ["Li", "2i", 0.2897, 0.3203, 0.8552], ["Sr", "2i", 0.4762, 0.1159, 0.1283], ["Sr", "2i", 0.4957, 0.366, 0.3727], ["Al", "2i", 0.031, 0.939, 0.1244], ["Al", "2i", 0.0524, 0.4543, 0.6232], ["Al", "2i", 0.0635, 0.7035, 0.8669], ["Al", "2i", 0.3216, 0.057, 0.6003], ["Al", "2i", 0.325, 0.5597, 0.1019], ["Al", "2i", 0.3318, 0.7915, 0.3525], ["N", "2i", 0.1144, 0.4171, 0.2202], ["N", "2i", 0.1263, 0.145, 0.9957], ["N", "2i", 0.1507, 0.6324, 0.4716], ["N", "2i", 0.1589, 0.9093, 0.7387], ["N", "2i", 0.3018, 0.7908, 0.1674], ["N", "2i", 0.331, 0.2952, 0.6438], ["N", "2i", 0.3373, 0.0228, 0.4117], ["N", "2i", 0.3488, 0.5686, 0.9075]], "relaxed_in": "r²SCAN", "starting_structure": "a calculated one from the Materials Project"}, "values": {"static_permittivity": 13.5, "electronic_permittivity": 4.61, "ionic_permittivity": 8.88, "refractive_index": 2.15, "principal_refractive_indices": [2.111, 2.164, 2.169], "birefringence": 0.059, "reflectance_below_the_gap": 0.133, "electronic_polarisability_Å3_per_formula_unit": 13.5, "static_permittivity_tensor": [[13.6, 0, -0.3], [0, 13.4, -0.2], [-0.3, -0.2, 13.5]], "electronic_permittivity_tensor": [[4.66, -0.05, -0.05], [-0.05, 4.6, -0.11], [-0.05, -0.11, 4.58]], "born_charges_e": [{"site": "Li1", "mean": 0.95, "tensor": [[0.93, 0.02, 0], [0.02, 0.97, -0.04], [-0.01, -0.05, 0.94]]}, {"site": "Li2", "mean": 0.97, "tensor": [[1.08, -0.04, 0], [-0.02, 0.93, 0], [-0.03, 0, 0.91]]}, {"site": "Sr1", "mean": 2.63, "tensor": [[2.81, -0.01, -0.01], [0.03, 2.53, -0.16], [-0.02, -0.12, 2.53]]}, {"site": "Sr2", "mean": 2.66, "tensor": [[2.55, -0.06, -0.01], [-0.06, 2.73, 0.01], [-0.02, -0.02, 2.69]]}, {"site": "Al1", "mean": 2.33, "tensor": [[2.12, -0.25, 0], [-0.16, 2.38, -0.08], [0.18, 0.03, 2.49]]}, {"site": "Al2", "mean": 2.48, "tensor": [[2.45, -0.06, -0.01], [-0.15, 2.32, -0.06], [-0.16, -0.07, 2.65]]}, {"site": "Al3", "mean": 2.51, "tensor": [[2.56, 0.11, 0.14], [0.1, 2.72, 0.03], [0.12, -0.02, 2.26]]}, {"site": "Al4", "mean": 2.33, "tensor": [[2.21, 0.01, -0.16], [0.15, 2.33, 0.15], [-0.25, -0.02, 2.46]]}, {"site": "Al5", "mean": 2.45, "tensor": [[2.33, -0.12, -0.27], [-0.23, 2.5, -0.03], [-0.15, 0.09, 2.52]]}, {"site": "Al6", "mean": 2.49, "tensor": [[2.74, 0.26, 0.22], [0.26, 2.37, -0.05], [0.22, 0.05, 2.35]]}, {"site": "N1", "mean": -2.73, "tensor": [[-2.77, -0.35, 0.15], [-0.26, -2.66, -0.22], [0.17, -0.17, -2.76]]}, {"site": "N2", "mean": -2.68, "tensor": [[-2.61, 0.02, -0.03], [-0.11, -2.64, -0.12], [-0.12, -0.17, -2.78]]}, {"site": "N3", "mean": -2.76, "tensor": [[-2.9, -0.44, 0.08], [-0.36, -2.62, 0.39], [0.15, 0.35, -2.75]]}, {"site": "N4", "mean": -2.74, "tensor": [[-2.43, -0.03, 0.49], [-0.12, -2.79, 0.24], [0.5, 0.24, -3.0]]}, {"site": "N5", "mean": -2.73, "tensor": [[-2.57, 0.14, -0.3], [0.14, -2.87, 0.05], [-0.32, -0.08, -2.75]]}, {"site": "N6", "mean": -2.74, "tensor": [[-3.0, 0.36, 0.01], [0.28, -2.96, -0.03], [0, 0.05, -2.25]]}, {"site": "N7", "mean": -2.65, "tensor": [[-2.53, -0.02, -0.18], [-0.12, -2.7, -0.25], [-0.09, -0.18, -2.74]]}, {"site": "N8", "mean": -2.77, "tensor": [[-2.96, 0.47, -0.12], [0.6, -2.56, 0.16], [-0.16, 0.11, -2.78]]}], "infrared_active_frequencies_cm-1": [80, 116, 125, 145, 164, 180, 199, 219, 230, 244, 249, 266, 282, 295, 311, 315, 341, 358, 365, 381, 401, 405, 418, 441, 447, 456, 459, 470, 504, 522, 528, 535, 545, 563, 581, 598, 614, 617, 628, 641, 658, 677, 689, 697, 707, 717, 725, 747, 772, 808, 824], "permittivity_that_each_adds": [1.22, 0.51, 0.37, 0.47, 1.1, 0.43, 0.03, 0.03, 0.04, 0.13, 0.15, 0.18, 0.08, 0.15, 0.05, 0.04, 0.11, 0.01, 0.03, 0.15, 0.27, 0.2, 0.1, 0.05, 0.07, 0.06, 0.02, 0.02, 0.07, 0.27, 0.01, 0.06, 0.26, 0.24, 0.02, 0.04, 0.13, 0.06, 0.13, 0.12, 0.09, 0.32, 0.45, 0.06, 0.07, 0.18, 0.04, 0.08, 0.05, 0.01, 0.03], "other_optical_frequencies_cm-1": [102, 109, 113, 131, 158, 179, 202, 216, 227, 233, 250, 269, 292, 305, 316, 324, 344, 354, 361, 374, 379, 395, 397, 407, 416, 419, 435, 443, 456, 461, 485, 502, 513, 522, 537, 549, 552, 556, 585, 605, 611, 614, 633, 659, 690, 703, 721, 724, 742, 754, 763, 805, 830, 840], "highest_polar_longitudinal_frequency_cm-1": 871}, "ground_state": {"method": "r²SCAN", "program": "dft", "energy_above_hull_meV_per_atom": 0, "magnetic_order": "none"}, "notes_on_the_results": {"notes": ["The k-mesh may be coarse for the vibrations. It wasn't refined further, since a small error in their forces would change the static permittivity by under 4%.", "Of the 8.88 that the ions add to the mean permittivity, 1.22 comes from the vibration at 80 cm⁻¹ (kinetic energy 81% Sr and 12% Al) and 1.10 from that at 164 cm⁻¹ (55% Sr, 24% Al and 18% N). The polar vibrations' mean frequency, weighted by what each adds and taken over inverse squares, is 158 cm⁻¹.", "The lowest optical vibration's kinetic energy is 81% Sr and 12% Al, and the highest one's 83% N and 15% Al.", "The structure's symmetry forbids piezoelectricity."]}, "run_times": {"this_property": ["r²SCAN DFPT Γ-point phonons, permittivity and Born charges with their ground state (36 atoms, 30 k-points, further k-points of its own for the field's response): 1.9 min on 16 vCPUs (Intel Xeon)."]}}